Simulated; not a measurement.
{"formula": "Fe2Ni3Rh", "space_group": "Cmmm", "property": "Bader charges", "method": {"name": "r²SCAN, with Bader's analysis of the density", "program": "our DFT code", "known_error": "In our tests on over 100 crystals, our DFT code's and VASP's mean charges of an element differed by 0.01 e in the median, and by about 0.3 e at most, in perchlorates, where our DFT code's match a calculation with all the electrons."}, "notes": ["Sites are numbered by element in the order of the structure's list, and are given only where an element's atoms differ by 0.05 e or more.", "A Bader charge is not an oxidation state: in a salt it's usually smaller, and in an alloy it also counts how the atoms share the space.", "Our own script averages the atoms' charges, and gives any maximum of the density on a bond between two like atoms of a non-metal or metalloid to those atoms.", "Electrons between the atoms, as in an electride, count as an atom's unless the density has a maximum there.", "The remaining notes are on the crystal's structure and ground state.", "r²SCAN puts the magnetic metals Cr, Fe and Co too low in energy beside many of their compounds, so one that has been made can seem unstable, most of all where that element is among its competing phases.", "r²SCAN can give a metal moments that are too large, or that the real one lacks, and can choose the wrong order."], "caution": "The crystal's structure or ground state is in some doubt; see the notes after the results.", "structure": {"cell": {"a": 3.609, "b": 10.78, "c": 3.601}, "sites": [["Fe", "4i", 0, 0.3343, 0], ["Ni", "2c", 0.5, 0, 0.5], ["Ni", "4j", 0, 0.1687, 0.5], ["Rh", "2a", 0, 0, 0]], "relaxed_in": "r²SCAN", "starting_structure": "a calculated one from the Alexandria database"}, "values": {"mean_charges_e": {"Fe": 0.48, "Ni": -0.15, "Rh": -0.52}, "charges_of_unlike_sites_e": {"Ni1": -0.06, "Ni2": -0.19}, "mean_basin_volumes_Å3": {"Fe": 10.5, "Ni": 11.4, "Rh": 15.0}}, "ground_state": {"method": "r²SCAN", "program": "our DFT code", "energy_above_hull_meV_per_atom": 48, "magnetic_order": "ferromagnetic"}, "notes_on_the_results": {"notes": ["The remaining notes are on the crystal's structure and ground state.", "The ground state leaves out spin–orbit coupling, which is strong on Rh, and can change or remove the moments, and with them the order and any gap."]}, "run_times": {"this_property": ["Our DFT code, r²SCAN single point with Bader charges (6 atoms, 1,344 k-points, spin-polarised): 2.3 min on 4 vCPUs (AMD EPYC)."]}}